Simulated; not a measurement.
{"formula": "HfTaRu2", "space_group": "P4/mmm", "property": "orbital make-up of the electronic states", "method": {"name": "r²SCAN, with Löwdin's projections of the states", "program": "our DFT code", "known_error": "In our tests on 61 crystals, our DFT code and VASP agreed within 0.05 eV on a centre and 1 point on a share nine times in ten, but another choice of orbitals often changes a share by 10 to 60% of itself, and typically moves a centre by 0.1 eV, or by 0.3 for an early metal's d and 0.7 for a metal's p."}, "notes": ["Our DFT code projects the states on free atoms' orbitals, made orthogonal by Löwdin's method, and our own script averages over energy, so counts and shares are approximate.", "A shell's centre is the mean energy of the middle 80% of its filled states, over all its element's atoms, and its marks are the means around their 10% and 90% points. Its count includes its share of the bonds, so a formally empty shell has one too.", "Energies are from the Fermi level, and states are counted down to −12 eV, or −17 for Hf 5d and Ta 5d. A shell may have gaps between its marks, so its centre is a mean and needn't be a level. Weight in a distant band can pull a mark far out, and the centre too.", "Densities of states are of both spins, and are converged to about 5%, except beside narrow peaks and in dips. Those at the Fermi level are averaged over about 0.1 eV, so beside a steep edge they take in its tail.", "The rest of the states lies in shells that aren't named, such as most elements' outer s, or in no orbital, as between the atoms. Most metals' empty p shells aren't projected on, so their neighbours' counts and shares take in part of that weight.", "These states are calculated without spin–orbit coupling, which would split Hf 5d and Ta 5d."], "caution": "The crystal's structure or ground state is in some doubt; see the notes after the results.", "values": {"filled_shells": {"Hf 5d": {"electrons_per_atom": 2.9, "centre_eV": -3.52, "lower_mark_eV": -5.5, "upper_mark_eV": -1.4}, "Ta 5d": {"electrons_per_atom": 3.7, "centre_eV": -3.75, "lower_mark_eV": -5.6, "upper_mark_eV": -1.2}, "Ru 4d": {"electrons_per_atom": 7.3, "centre_eV": -3.54, "lower_mark_eV": -5.3, "upper_mark_eV": -1.9}}, "states_at_the_fermi_level_per_eV_per_atom": 0.67, "mean_states_per_eV_per_atom_in_ranges_from_the_fermi_level": {"−1.5 to 0 eV": 0.29, "−0.3 to 0 eV": 0.49, "0 to 0.3 eV": 1.01, "0 to 1.5 eV": 1.32}, "shares_at_the_fermi_level_percent": {"Ru 4d": 50, "Ta 5d": 31, "Hf 5d": 12, "the rest": 8}, "states_at_the_fermi_level_per_eV_per_atom_of_its_element": {"Hf 5d": 0.31, "Ta 5d": 0.82, "Ru 4d": 0.67}}, "structure": {"cell": {"a": 3.171, "c": 6.469}, "sites": [["Hf", "1a", 0, 0, 0], ["Ta", "1b", 0, 0, 0.5], ["Ru", "2h", 0.5, 0.5, 0.2574]], "relaxed_in": "r²SCAN", "starting_structure": "a calculated one from the Alexandria database"}, "ground_state": {"method": "r²SCAN", "program": "our DFT code", "energy_above_hull_meV_per_atom": 49, "magnetic_order": "ferromagnetic", "kind_of_order_is_decided_in_this_method": false}, "notes_on_the_results": {"notes": ["Within 1.5 eV of the Fermi level the density of states, per eV and atom and averaged over about 0.1 eV, is highest (1.45) at +0.95 eV. Within 1.5 eV of the Fermi level it is lowest (0.16) at −0.80 eV.", "The remaining notes are on the crystal's structure and ground state.", "The magnetic order is undecided, since the lowest states are too close to rank with confidence. DFT often gives a metal weak moments that the real one lacks, so this one's may not be real."]}, "run_times": {"this_property": ["Our DFT code, r²SCAN single point with density of states (4 atoms, 726 k-points, 4,410-point k-mesh for the density of states, spin-polarised): 81 s on 4 vCPUs (Intel Xeon)."]}}